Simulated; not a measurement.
{"property": "hyperfine couplings of a paramagnetic defect, as ESR and ENDOR would see them", "host": "β-Si₃N₄", "formula": "Si3N4", "defect": "vanadium (V, which isn't a vacancy) on a site of Si", "symbol": "V_Si", "charge": -2, "spin_S": "3/2", "method": "Every coupling is calculated by DFT, and not measured, in the plane-wave PAW program VASP 6.6.1 (a patched build), with the tensors as in Szász, Hornos, Marsman and Gali (Phys. Rev. B 88, 075202). Each is under its method's name: the screened hybrid HSE06; DD-PBE0, an unscreened hybrid with a share of 1/ε∞ = 0.248 of exact exchange (with ε∞ from r²SCAN in our DFT code); the meta-GGA r²SCAN; or the GGA PBEsol. With less exact exchange a trapped carrier tends to spread further. The cell has 168 sites, on r²SCAN's lattice from our DFT code, with the Γ point alone, a cutoff of 400 eV and the PAW files N, Si_GW and V_pv. The starting structure and the spin came from an earlier search over sites, shapes and spins, in r²SCAN and HSE06 in our DFT code. HSE06 relaxed it at that spin, aiming at forces under 0.05 eV/Å. Each method was then made self-consistent at that one structure and spin, from HSE06's orbitals. The contact term includes VASP's perturbative term for the core's polarisation at N and V, which VASP finds with a GGA's potential in every method. It leaves out the frozen core's polarisation at Si. No zero-field splitting is given, since this method can't give one for spins on heavier atoms or on separate anions. The calculation is scalar-relativistic, with no spin–orbit coupling, and so has no g shift and no orbital term. It has no vibrations either. Nuclear spins, moments and abundances are from EasySpin's table, after Stone (IAEA INDC(NDS)-0658 and 0650). For V the quadrupole moment is from Stone's later table (INDC(NDS)-0833).", "lab_check": "For transition-metal guests' own nuclei, the method missed its check against 28 measured couplings: HSE06's median error in a coupling's size was 39%, with 8 within 30%. DD-PBE0's was 39%, r²SCAN's 51% and PBEsol's 48%. Even the 16 d³ and d⁵ ions of V to Fe, which have little orbital moment, were all too small in size in HSE06, by 30 to 57%. The 5 d⁷ and d⁸ ions of Co, Ni and Cu, whose orbital term is left out, were all too large, by 15 to 216%. For nuclei other than transition-metal guests' own, the method passed its check against 73 measured couplings of 45 centres: HSE06's median error in a coupling's size was 7%, with 65 within 30%. DD-PBE0's was 7%, r²SCAN's 10% and PBEsol's 19%. HSE06's median error in 16 measured quadrupole couplings' sizes was 8%, and 58 of 71 centres had the point group of their source's model. Signs weren't checked, and many of the measured values were read from abstracts or from others' tables. Another 8 measured centres have no finished calculation.", "known_error": "In tests in HSE06 on a few centres, the largest coupling of the atom with the most spin changed by up to 7% in a cell twice as large (5 centres, in SiC, AlN, Si₃N₄ and HfO₂), by up to 3% with a higher cutoff and finer grids (9 centres), and by under 1% when relaxed further (10). In the first two of those tests, weaker couplings changed by up to 11% and 6%. All of those were at the Γ point. For five more centres in smaller cells of InGaZnO₄, In₂O₃ and ZnO, three of them at a mean-value point, the higher cutoff and finer grids changed none by over 4%. In narrower gaps the spin reaches further, and the errors are larger: for Se⁺ in Si, in PBEsol, 512 sites on a mesh changed the nearest Si's coupling by about 20%, and a weaker one by over a factor of two. Each PAW file was tested on a few small radicals or free ions, against all-electron X2C in PySCF in the same functional, with the coupling's operator by our own code. Each isotope below has VASP's error in a for the worst test with s-like spin, and for the worst with pure p or d spin, whose a comes from polarisation alone, where there was such a test. Those errors are percentages of the all-electron HSE06 value, and a positive one lies on the side away from zero. With p or d spin, much of r²SCAN's and PBEsol's difference from HSE06 in a is this error in the core's treatment, so b and the atoms' spins compare the functionals more fairly. The field gradients weren't tested in that way. Quadrupole couplings of B, Zn, Ga, Ge and In may be somewhat off. Searching 47 defects again, with three times the random moves, found a state that was over 0.1 eV lower at 5 of their 154 stable charges (3%), all in oxides.", "definitions": "Couplings are for H = S·A·I, with the state's whole spin S, and include the sign of the isotope's magnetic moment. The isotropic part a is the contact term. The axial part b is half of the dipolar principal value of largest size, so an axial tensor has a + 2b along its axis and a − b across it. At g = 2, 28.0 MHz splits a line by 1 mT. Vzz is the electric field gradient's principal value of largest size, and η is |Vxx − Vyy|/|Vzz|. In the methods other than HSE06, b and Vzz are from the principal values whose axes lie nearest to HSE06's. An atom's spin is the net spin, in electrons, of all the space that is nearer to it than to any other atom, so a vacancy's is shared among its neighbours. The parts by angular momentum are those within its PAW sphere, which misses much of a diffuse orbital and can take in some of a neighbour's. Places are in Å from the defect's middle. They and the axes are in the Cartesian frame of the primitive cell below. A small v is a vacancy.", "notes": ["Spin lies in the d shell of V. Except in high-spin d⁵ and octahedral d³, the missing orbital term can change its couplings by up to a factor of three, or even their sign."], "structure_in_HSE06": {"in_words": "One V lies on a 4-fold site of Si, with 4 N at 1.98 to 2.00 Å.", "atoms_as_element_x_y_z_spin": ["V 0.00 0.00 0.00 2.50", "N -0.07 0.97 -1.73 0.05", "N -0.07 0.97 1.73 0.05", "N 1.48 -1.32 0.00 0.06", "N -1.60 -1.21 0.00 0.05"]}, "spin_on_all_atoms_by_element": {"HSE06": {"N": 0.31, "Si": 0.19, "V": 2.5}, "DD-PBE0": {"N": 0.31, "Si": 0.19, "V": 2.5}, "r²SCAN": {"N": 0.34, "Si": 0.23, "V": 2.43}, "PBEsol": {"N": 0.41, "Si": 0.3, "V": 2.3}}, "isotopes": {"⁵¹V": {"I": "7/2", "γ/2π_MHz/T": 11.213, "Q_barn": -0.052, "natural_abundance_percent": 99.75, "tests_on_radicals": {"with pure d spin": {"all_electron_a_in_HSE06_MHz": -278, "VASP's_error_percent": {"HSE06": 1, "PBEsol": 5}}}}, "²⁹Si": {"I": "1/2", "γ/2π_MHz/T": -8.465, "natural_abundance_percent": 4.6832, "tests_on_radicals": {"with s-like spin": {"all_electron_a_in_HSE06_MHz": -416, "VASP's_error_percent": {"HSE06": 1, "r²SCAN": -5, "PBEsol": 2}}, "with pure p spin": {"all_electron_a_in_HSE06_MHz": -145, "VASP's_error_percent": {"HSE06": 3, "r²SCAN": -15, "PBEsol": 8}}, "VASP's_error_in_b_in_HSE06_percent": -1}}, "¹⁴N": {"I": "1", "γ/2π_MHz/T": 3.078, "Q_barn": 0.02044, "natural_abundance_percent": 99.632, "tests_on_radicals": {"with s-like spin": {"all_electron_a_in_HSE06_MHz": 127, "VASP's_error_percent": {"HSE06": 2, "r²SCAN": 13, "PBEsol": 5}}, "with pure p spin": {"all_electron_a_in_HSE06_MHz": 26.2, "VASP's_error_percent": {"HSE06": 6, "r²SCAN": 67, "PBEsol": 22}}, "VASP's_error_in_b_in_HSE06_percent": 3}}}, "about_the_shells": "No symmetry was imposed on the runs. The approximate point group has those of the crystal's operations that keep the nearby atoms within 0.07 Å (0.2 Å in a flexible network, if its bonds match), and the main spins and their couplings within 15%, in HSE06 or on a mesh if one was run. Spins and tensors are averaged over it, since the supercell and its k-point often have less symmetry than the defect. Where they split like nuclei by more than that, the group found is too low. A shell is the nuclei of one element that lie about as far from the defect's middle and whose principal values match within about 5% of the largest, by symmetry or by chance. Its values are their mean, and its place, neighbours and axis are those of one of them. Only the defect's own atoms, those with the most spin and the most strongly coupled are given, and none that lies nearly as close to the defect's image in the next cell. The values are for one frozen structure, whose spin can be gathered on fewer atoms than ESR finds. A real centre that hops or tunnels between like distortions shows their average, and one on another of the host's sites may differ.", "approximate_point_group": "Cs", "shells": [{"nucleus": "⁵¹V", "count": 1, "role": "the defect's own and the one with the most spin in HSE06", "place_Å": "0.00 0.00 0.00", "neighbours": "4 N at 1.98 to 2.00 Å", "spin_on_each_atom": {"HSE06": 2.498, "DD-PBE0": 2.497, "r²SCAN": 2.429, "PBEsol": 2.296}, "spin_in_its_sphere_in_HSE06": {"s": 0.016, "p": 0.032, "d": 2.379}, "isotropic_a_MHz": {"HSE06": -93.0, "DD-PBE0": -94.5, "PBEsol": -76.0}, "core's_part_of_a_in_HSE06_MHz": -203, "axial_b_MHz": {"HSE06": -17.4, "DD-PBE0": -17.4, "r²SCAN": -15.1, "PBEsol": -18.8}, "principal_values_in_HSE06_MHz": [-128, -82.2, -69.0], "axis_of_b_in_HSE06": "1.00 -0.05 0.00", "quadrupole_coupling_eQVzz/h_MHz": {"HSE06": 10.2, "DD-PBE0": 10.2, "r²SCAN": 9.78, "PBEsol": 10.8}, "η_in_HSE06": 0.86}, {"nucleus": "²⁹Si", "count": 2, "place_Å": "-2.29 -1.66 -1.44", "from_the_nearest_atom_with_the_most_spin_Å": 3.18, "neighbours": "4 N at 1.66 to 1.75 Å", "spin_on_each_atom": {"HSE06": 0.01, "DD-PBE0": 0.01, "r²SCAN": 0.012, "PBEsol": 0.014}, "spin_in_its_sphere_in_HSE06": {"s": 0.005, "p": 0.004, "d": 0.002}, "isotropic_a_MHz": {"HSE06": -14.8, "DD-PBE0": -14.9, "r²SCAN": -16.9, "PBEsol": -18.9}, "axial_b_MHz": {"HSE06": -0.7, "DD-PBE0": -0.7, "r²SCAN": -0.68, "PBEsol": -0.64}, "principal_values_in_HSE06_MHz": [-16.2, -14.2, -14.1], "axis_of_b_in_HSE06": "0.63 0.37 0.68"}, {"nucleus": "²⁹Si", "count": 2, "place_Å": "-0.28 2.58 1.51", "from_the_nearest_atom_with_the_most_spin_Å": 3.0, "neighbours": "4 N at 1.65 to 1.77 Å", "spin_on_each_atom": {"HSE06": 0.016, "DD-PBE0": 0.016, "r²SCAN": 0.018, "PBEsol": 0.026}, "spin_in_its_sphere_in_HSE06": {"s": 0.003, "p": 0.004, "d": 0.003}, "isotropic_a_MHz": {"HSE06": -9.83, "DD-PBE0": -9.82, "r²SCAN": -11.8, "PBEsol": -14.4}, "axial_b_MHz": {"HSE06": -0.76, "DD-PBE0": -0.76, "r²SCAN": -0.75, "PBEsol": -0.68}, "principal_values_in_HSE06_MHz": [-11.4, -9.27, -8.87], "axis_of_b_in_HSE06": "-0.01 0.91 0.42"}, {"nucleus": "²⁹Si", "count": 2, "place_Å": "-0.09 -0.13 -2.95", "from_the_nearest_atom_with_the_most_spin_Å": 2.95, "neighbours": "4 N at 1.63 to 1.76 Å", "spin_on_each_atom": {"HSE06": 0.04, "DD-PBE0": 0.039, "r²SCAN": 0.043, "PBEsol": 0.05}, "spin_in_its_sphere_in_HSE06": {"s": 0.002, "p": 0.009, "d": 0.009}, "isotropic_a_MHz": {"HSE06": -7.25, "DD-PBE0": -7.24, "r²SCAN": -9.43, "PBEsol": -11.9}, "axial_b_MHz": {"HSE06": 0.65, "DD-PBE0": 0.65, "r²SCAN": 0.73, "PBEsol": 0.78}, "principal_values_in_HSE06_MHz": [-8.52, -7.26, -5.95]}, {"nucleus": "²⁹Si", "count": 1, "place_Å": "2.93 -0.54 0.00", "from_the_nearest_atom_with_the_most_spin_Å": 2.98, "neighbours": "4 N at 1.64 to 1.77 Å", "spin_on_each_atom": {"HSE06": 0.006, "DD-PBE0": 0.006, "r²SCAN": 0.007, "PBEsol": 0.008}, "spin_in_its_sphere_in_HSE06": {"s": 0.002, "p": 0.002, "d": 0.002}, "isotropic_a_MHz": {"HSE06": -7.36, "DD-PBE0": -7.37, "r²SCAN": -8.64, "PBEsol": -8.25}, "axial_b_MHz": {"HSE06": -0.5, "DD-PBE0": -0.5, "r²SCAN": -0.46, "PBEsol": -0.37}, "principal_values_in_HSE06_MHz": [-8.35, -6.88, -6.84], "axis_of_b_in_HSE06": "0.99 0.11 0.00"}, {"nucleus": "²⁹Si", "count": 1, "place_Å": "1.13 -2.93 0.00", "from_the_nearest_atom_with_the_most_spin_Å": 3.14, "neighbours": "4 N at 1.64 to 1.75 Å", "spin_on_each_atom": {"HSE06": 0.018, "DD-PBE0": 0.018, "r²SCAN": 0.021, "PBEsol": 0.025}, "spin_in_its_sphere_in_HSE06": {"s": 0.002, "p": 0.006, "d": 0.004}, "isotropic_a_MHz": {"HSE06": -6.55, "DD-PBE0": -6.57, "r²SCAN": -7.86, "PBEsol": -6.62}, "axial_b_MHz": {"HSE06": 0.48, "DD-PBE0": 0.48, "r²SCAN": 0.51, "PBEsol": 0.58}, "principal_values_in_HSE06_MHz": [-7.35, -6.71, -5.59], "axis_of_b_in_HSE06": "1.00 0.04 0.00"}, {"nucleus": "¹⁴N", "count": 1, "place_Å": "-1.60 -1.21 0.00", "from_the_nearest_atom_with_the_most_spin_Å": 2.0, "neighbours": "2 Si at 1.66 Å and 1 V at 2.00 Å", "spin_on_each_atom": {"HSE06": 0.054, "DD-PBE0": 0.054, "r²SCAN": 0.056, "PBEsol": 0.054}, "spin_in_its_sphere_in_HSE06": {"s": -0.004, "p": -0.003}, "isotropic_a_MHz": {"HSE06": -3.84, "DD-PBE0": -3.78, "r²SCAN": -2.56, "PBEsol": -3.92}, "core's_part_of_a_in_HSE06_MHz": -0.06, "axial_b_MHz": {"HSE06": -0.06, "DD-PBE0": -0.06, "r²SCAN": -0.03, "PBEsol": -0.08}, "principal_values_in_HSE06_MHz": [-3.97, -3.79, -3.77], "axis_of_b_in_HSE06": "0.79 -0.61 0.00", "quadrupole_coupling_eQVzz/h_MHz": {"HSE06": 1.39, "DD-PBE0": 1.4, "r²SCAN": 1.31, "PBEsol": 1.11}, "η_in_HSE06": 0.77}, {"nucleus": "¹⁴N", "count": 2, "place_Å": "-0.07 0.97 1.73", "from_the_nearest_atom_with_the_most_spin_Å": 1.98, "neighbours": "2 Si at 1.63 to 1.65 Å and 1 V at 1.98 Å", "spin_on_each_atom": {"HSE06": 0.053, "DD-PBE0": 0.054, "r²SCAN": 0.058, "PBEsol": 0.068}, "spin_in_its_sphere_in_HSE06": {"s": -0.003, "p": -0.005}, "isotropic_a_MHz": {"HSE06": -3.21, "DD-PBE0": -3.18, "r²SCAN": -2.12, "PBEsol": -2.93}, "core's_part_of_a_in_HSE06_MHz": 0.01, "axial_b_MHz": {"HSE06": 0.29, "DD-PBE0": 0.29, "r²SCAN": 0.33, "PBEsol": 0.32}, "principal_values_in_HSE06_MHz": [-3.76, -3.24, -2.63], "quadrupole_coupling_eQVzz/h_MHz": {"HSE06": 1.33, "DD-PBE0": 1.34, "r²SCAN": 1.27, "PBEsol": 1.07}, "η_in_HSE06": 0.24}], "agreement_between_methods": {"about": "Each is against HSE06. The overlap is 1 − Σ|s − s′|/Σ(|s| + |s′|) over all atoms, and is 1 where their spins are the same. The counts and the mean are over the shells above that have a principal value of 5 MHz or more in HSE06, and the mean is of the changes' sizes, in the principal value whose axis lies nearest to that of HSE06's largest. DD-PBE0 has nearly HSE06's share of exact exchange in this host, so their agreement is little test.", "DD-PBE0": {"overlap_of_the_atoms'_spins": 1.0, "shells_with_the_same_sign_of_a": "6 of 6", "same_strongest_shell": true, "mean_change_in_the_largest_principal_value_percent": 0}, "r²SCAN": {"overlap_of_the_atoms'_spins": 0.98, "shells_with_the_same_sign_of_a": "6 of 6", "same_strongest_shell": true, "mean_change_in_the_largest_principal_value_percent": 20}, "PBEsol": {"overlap_of_the_atoms'_spins": 0.93, "shells_with_the_same_sign_of_a": "6 of 6", "same_strongest_shell": true, "mean_change_in_the_largest_principal_value_percent": 24}}, "host_crystal": {"space_group": "P6_3/m", "primitive_cell_Å": ["0.0000 0.0000 -2.9061", "3.8027 -6.5865 0.0000", "-7.6055 0.0000 0.0000"], "supercell_matrix": [[0, 2, 1], [0, 1, -1], [-4, -1, 0]], "nearest_image_Å": 13.2}, "run_times": ["a rough start in PBEsol or PBEsol+U, an HSE06 relaxation, and the couplings in HSE06 and then in the three other methods, in VASP (168 atoms): 2,738 s on 16 vCPUs (AMD EPYC)."]}